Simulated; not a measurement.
{"material": "amorphous SiO₂/largely crystalline HfO₂ with an oxide layer of Tm", "family": "dipole layers between amorphous silica and largely crystalline hafnia", "design": {"dopant": "Tm", "codopant": null, "share": 50}, "added_cations_1e14_per_cm2": {"Tm": 7.26}, "method": "Learned potentials made this structure. NEP89 quenched the two films, and PET-MAD relaxed them, and then, with every mass set to 25 u, melted the middle of the stack at 5000 K, held it at 3200 K for 4.5 ps, cooled it to 1400 K in 9 ps and then to 100 K, and relaxed it. r²SCAN in our DFT code at 500 eV (PAW, Γ point, dipole correction) then relaxed it for up to 12 steps, towards 0.12 eV/Å. Atoms tagged 0 stayed where the potentials put them, and those tagged 2 moved as one body. The undoped stacks' and crystalline oxides' values were calculated beforehand in our DFT code, with the same PAW files. A threshold shift is the vacuum step of a blank, which is the same stack with a layer of HfO₂, less this stack's. The learned potential is poor for open 4f shells, so it melted Lu in place of Tm, and only the DFT relaxation tells the two apart. There Tm is trivalent, with its 4f electrons held in the core, so their levels are left out of the gap.", "check_against_measurements": "This method missed its check: for six elements, differences between mean shifts were 0.32 V off, where 0.25 was allowed and predicting no change gives 0.44. That supports a large change's direction, and not its size. The other quantities are unchecked. No measured shift was compared for Tm.", "limits": "There is no silicon channel, gate metal or fixed charge, and the layer was put at the interface by hand. The potentials have no explicit long-range electrostatics. PET-MAD's energies favour large dipoles more than r²SCAN's do, so it probably exaggerates differences between layers. The slab's free faces can set its gap. The melt's height is fixed by an assumed volume for each oxide, which the added thickness mostly repeats.", "note": "This is one small glass. Its step scatters from glass to glass by 0.6 to 1.2 V, depending on the layer, so only the mean of many is a prediction. A state's shares are as our DFT code divides it among the atoms, and another division would give other shares.", "caution": "Some of these results are doubtful; see the notes after them.", "zero_of_the_shifts": "The blank only adds HfO₂ to HfO₂, which should shift nothing, yet its vacuum step lies 0.26 ± 0.05 V from that of the stack with no layer, for an unknown cause. So the zero of these shifts is unsure by about that much, and those from the blank were mostly more negative than the measured ones.", "threshold_shift_of_all_cells_V": {"mean": -0.266, "standard_error": 0.083, "cells": 126, "mean_from_the_stack_with_no_layer": -0.01}, "r2SCAN": {"vacuum_step_hafnia_less_silica_eV": -1.356, "slab_gap_eV": 3.717, "highest_filled_state_shares": {"O": 0.95, "Si": 0.01, "Hf": 0.02, "Tm": 0.03}, "lowest_empty_state_shares": {"O": 0.41, "Si": 0.02, "Hf": 0.53, "Tm": 0.05}, "threshold_shift_V": -0.435, "largest_force_left_eV_per_angstrom": 1.79, "dopants": {"Tm": {"effective_coordination_number": 5.6, "oxygen_bond_angstrom": 2.231, "share_of_its_oxygens_on_Si": 0.37, "share_of_its_oxygens_on_Hf": 0.71}}, "Si_O_Si_bridges": 41, "oxygens_on_one_Si": 14, "O_O_bonds": 0}, "structure_from_the_learned_potentials": {"cell_angstrom": [10.5, 10.5, 29.0], "elements": "O O Si O Si O Si O O O O Si O Si O O Si O O O O O O Si O O O O Si O O O Si Si Si O O Si O O Si O Si O O Si Si O O Si O Si Si O Si Si O O O O O O O O O O O Si O O Si Si Hf O O Hf O Hf Hf O O O O O O Hf O Hf O O O O O Hf Hf O Hf Hf O O Hf Hf O O Hf Hf Hf O O Hf O Hf O O O O O O Hf Hf O O O Hf O Hf O O O O O O O O O O O O Hf O O O Hf Hf O O Tm Tm Tm Tm O O Tm O O O O Tm Tm O O O O Tm", "tags": "11100011000100101010111111001111011110100100110001010000101110011011010122222211221222221121222212211121121121211122221212121121112111112112112111111111111111111111", "positions_angstrom": [[7.147, 2.693, 10.277], [4.304, 6.352, 12.881], [0.66, 5.955, 10.881], [10.055, 2.446, 8.949], [4.059, 4.326, 5.999], [10.076, 6.903, 7.791], [4.337, 7.846, 13.515], [7.682, 1.848, 12.754], [9.13, 8.247, 5.912], [6.52, 6.773, 7.754], [8.006, 0.011, 5.844], [4.931, 9.641, 10.922], [5.602, 4.932, 5.933], [1.937, 6.441, 5.691], [1.195, 7.041, 9.729], [5.473, 0.71, 6.582], [10.162, 4.216, 15.188], [7.048, 4.171, 7.986], [7.325, 6.914, 12.333], [9.766, 10.467, 7.697], [9.212, 0.439, 10.269], [5.565, 8.512, 9.908], [3.487, 10.331, 10.505], [2.228, 0.516, 11.336], [4.879, 2.908, 9.048], [9.674, 6.395, 11.341], [3.003, 5.303, 5.153], [2.064, 6.485, 7.316], [9.907, 10.194, 11.577], [6.236, 2.399, 14.846], [2.078, 3.389, 9.011], [9.883, 5.738, 14.75], [3.913, 1.186, 6.426], [8.474, 7.432, 11.302], [6.267, 3.754, 9.357], [5.992, 0.387, 11.214], [1.01, 9.917, 11.345], [9.46, 9.825, 6.207], [5.967, 5.054, 10.22], [7.665, 1.368, 8.039], [1.809, 9.397, 5.948], [8.016, 7.606, 9.754], [6.841, 5.403, 6.93], [6.835, 9.361, 7.958], [9.022, 8.865, 11.803], [0.789, 2.987, 9.852], [6.793, 7.977, 8.813], [0.389, 10.054, 5.423], [3.007, 0.001, 5.716], [6.562, 1.882, 11.553], [3.948, 2.685, 5.707], [3.437, 3.003, 8.327], [1.074, 7.456, 8.152], [0.328, 6.162, 5.386], [9.141, 1.09, 8.713], [9.542, 6.713, 6.264], [8.303, 0.734, 15.135], [3.537, 4.511, 7.48], [2.899, 1.05, 12.721], [5.395, 2.833, 12.193], [1.64, 5.915, 12.129], [3.166, 1.264, 7.871], [1.465, 8.93, 7.511], [0.347, 4.398, 10.461], [4.641, 8.966, 12.384], [2.218, 7.992, 5.186], [9.904, 0.342, 13.093], [7.793, 2.089, 14.37], [8.254, 5.712, 6.151], [1.391, 1.826, 10.812], [6.946, 0.243, 7.088], [9.689, 10.411, 14.667], [9.77, 8.855, 23.41], [2.766, 2.358, 21.841], [8.015, 4.762, 23.836], [8.018, 0.948, 22.321], [9.764, 2.36, 21.838], [4.517, 0.948, 22.324], [4.52, 5.268, 18.498], [6.01, 9.296, 17.991], [2.766, 7.606, 21.824], [1.018, 10.0, 23.842], [7.978, 9.038, 19.732], [8.021, 10.004, 23.842], [9.768, 5.079, 22.022], [6.268, 8.857, 23.414], [6.266, 10.333, 22.032], [1.019, 6.194, 22.304], [4.621, 3.716, 19.819], [6.647, 5.243, 14.362], [4.514, 10.004, 23.847], [4.387, 5.704, 16.362], [9.773, 7.606, 21.822], [2.768, 3.611, 23.422], [6.267, 3.615, 23.417], [8.015, 2.318, 23.793], [2.72, 2.63, 19.655], [9.766, 3.612, 23.42], [9.769, 10.333, 22.026], [1.094, 3.684, 14.549], [0.963, 10.369, 18.456], [4.218, 2.034, 13.802], [4.519, 2.316, 23.798], [4.387, 1.229, 20.123], [5.551, 4.297, 15.6], [1.018, 0.947, 22.32], [9.759, 2.479, 19.736], [3.521, 1.517, 15.522], [1.018, 7.558, 23.78], [7.835, 5.552, 18.21], [1.018, 4.756, 23.838], [1.212, 5.293, 18.161], [2.544, 1.286, 18.101], [4.482, 6.482, 20.228], [6.268, 5.08, 22.016], [8.02, 7.564, 23.775], [6.263, 2.359, 21.837], [2.77, 5.076, 22.024], [2.77, 7.888, 19.804], [8.018, 6.197, 22.302], [1.161, 6.425, 20.084], [4.519, 4.76, 23.838], [0.86, 3.721, 19.544], [2.767, 8.855, 23.412], [1.038, 1.222, 20.18], [4.478, 0.002, 18.491], [1.013, 2.313, 23.794], [6.205, 4.162, 17.61], [7.996, 6.645, 16.496], [2.841, 9.229, 17.87], [6.27, 7.609, 21.823], [10.023, 9.043, 17.804], [2.848, 3.974, 18.007], [3.974, 3.957, 14.251], [6.128, 1.335, 18.165], [9.853, 6.194, 18.175], [4.521, 7.563, 23.775], [5.426, 8.013, 14.735], [6.362, 2.622, 19.626], [2.768, 10.331, 22.028], [8.861, 3.255, 14.787], [1.116, 9.079, 19.939], [4.518, 6.195, 22.303], [6.249, 8.006, 19.726], [0.436, 0.446, 15.592], [8.153, 3.718, 19.276], [7.938, 10.469, 18.222], [9.792, 7.798, 19.69], [10.06, 7.366, 16.232], [1.635, 2.151, 16.08], [2.901, 7.823, 14.318], [1.535, 6.462, 16.272], [5.864, 5.164, 12.26], [6.096, 6.6, 18.315], [2.929, 6.584, 18.283], [7.973, 1.284, 20.153], [7.935, 6.45, 20.071], [2.299, 5.581, 13.995], [7.418, 7.268, 14.536], [4.46, 9.093, 19.978], [0.079, 3.962, 16.795], [9.252, 8.834, 14.852], [9.858, 1.191, 18.214], [3.424, 7.629, 16.368]]}, "structure_after_r2SCAN": {"cell_angstrom": [10.5, 10.5, 29.0], "elements": "O O Si O Si O Si O O O O Si O Si O O Si O O O O O O Si O O O O Si O O O Si Si Si O O Si O O Si O Si O O Si Si O O Si O Si Si O Si Si O O O O O O O O O O O Si O O Si Si Hf O O Hf O Hf Hf O O O O O O Hf O Hf O O O O O Hf Hf O Hf Hf O O Hf Hf O O Hf Hf Hf O O Hf O Hf O O O O O O Hf Hf O O O Hf O Hf O O O O O O O O O O O O Hf O O O Hf Hf O O Tm Tm Tm Tm O O Tm O O O O Tm Tm O O O O Tm", "tags": "11100011000100101010111111001111011110100100110001010000101110011011010122222211221222221121222212211121121121211122221212121121112111112112112111111111111111111111", "positions_angstrom": [[6.947, 2.855, 10.409], [4.277, 6.219, 12.797], [0.704, 5.984, 10.902], [10.055, 2.446, 8.949], [4.059, 4.326, 5.999], [10.076, 6.903, 7.791], [4.279, 7.758, 13.318], [7.398, 1.679, 12.711], [9.13, 8.247, 5.912], [6.52, 6.773, 7.754], [8.006, 0.011, 5.844], [4.799, 9.607, 10.768], [5.602, 4.932, 5.933], [1.937, 6.441, 5.691], [1.228, 7.044, 9.722], [5.473, 0.71, 6.582], [9.789, 4.33, 14.989], [7.048, 4.171, 7.986], [7.264, 6.805, 12.061], [9.766, 10.467, 7.697], [9.122, 0.468, 10.246], [5.519, 8.479, 9.826], [3.336, 10.28, 10.408], [2.121, 0.437, 11.314], [4.864, 2.811, 8.949], [9.714, 6.463, 11.315], [3.003, 5.303, 5.153], [2.064, 6.485, 7.316], [9.79, 10.23, 11.545], [6.046, 2.308, 14.837], [2.068, 3.358, 9.018], [9.174, 5.801, 14.659], [3.913, 1.186, 6.426], [8.489, 7.45, 11.203], [6.143, 3.775, 9.272], [5.796, 0.402, 11.053], [0.875, 9.878, 11.319], [9.46, 9.825, 6.207], [5.638, 5.111, 9.982], [7.665, 1.368, 8.039], [1.809, 9.397, 5.948], [8.082, 7.642, 9.659], [6.841, 5.403, 6.93], [6.835, 9.361, 7.958], [8.878, 8.912, 11.776], [0.78, 2.988, 9.879], [6.793, 7.977, 8.813], [0.389, 10.054, 5.423], [3.007, 0.001, 5.716], [6.287, 1.876, 11.532], [3.948, 2.685, 5.707], [3.401, 2.984, 8.289], [1.074, 7.456, 8.152], [0.328, 6.162, 5.386], [9.141, 1.09, 8.713], [9.542, 6.713, 6.264], [8.153, 0.717, 15.078], [3.537, 4.511, 7.48], [2.813, 0.823, 12.75], [5.1, 2.735, 12.288], [1.627, 6.017, 12.181], [3.166, 1.264, 7.871], [1.465, 8.93, 7.511], [0.388, 4.412, 10.502], [4.533, 8.879, 12.194], [2.218, 7.992, 5.186], [9.794, 0.55, 12.97], [7.583, 2.043, 14.282], [8.254, 5.712, 6.151], [1.367, 1.809, 10.841], [6.946, 0.243, 7.088], [9.626, 10.538, 14.522], [9.303, 9.182, 22.881], [2.3, 2.685, 21.312], [7.548, 5.089, 23.308], [7.552, 1.275, 21.793], [9.298, 2.687, 21.309], [4.051, 1.275, 21.796], [4.062, 5.478, 18.118], [5.288, 9.423, 17.152], [2.3, 7.933, 21.296], [0.551, 10.327, 23.313], [7.379, 9.315, 19.033], [7.554, 10.331, 23.314], [9.302, 5.406, 21.493], [5.802, 9.184, 22.885], [5.8, 10.66, 21.504], [0.553, 6.52, 21.776], [4.157, 4.001, 19.433], [6.431, 5.114, 14.196], [4.048, 10.33, 23.318], [3.966, 5.728, 15.812], [9.306, 7.933, 21.293], [2.302, 3.938, 22.894], [5.801, 3.942, 22.889], [7.549, 2.645, 23.265], [2.272, 2.846, 19.213], [9.3, 3.939, 22.891], [9.303, 10.66, 21.497], [0.738, 3.966, 14.321], [0.465, 10.654, 17.784], [4.166, 1.604, 13.952], [4.053, 2.643, 23.269], [3.972, 1.523, 19.5], [5.232, 4.275, 15.411], [0.552, 1.274, 21.791], [9.322, 2.741, 19.197], [3.597, 0.891, 15.716], [0.551, 7.884, 23.252], [7.418, 5.85, 17.823], [0.552, 5.083, 23.309], [0.82, 5.507, 17.779], [2.046, 1.556, 17.635], [4.069, 6.791, 19.73], [5.801, 5.406, 21.488], [7.554, 7.891, 23.247], [5.797, 2.686, 21.309], [2.303, 5.403, 21.495], [2.28, 8.249, 19.248], [7.552, 6.524, 21.774], [0.738, 6.752, 19.58], [4.053, 5.087, 23.31], [0.495, 4.0, 19.17], [2.301, 9.182, 22.884], [0.573, 1.514, 19.668], [3.971, 0.385, 17.677], [0.547, 2.64, 23.266], [5.786, 4.331, 17.313], [7.664, 7.163, 16.328], [2.354, 9.426, 17.329], [5.803, 7.936, 21.295], [9.533, 9.276, 17.27], [2.462, 4.108, 17.45], [3.384, 3.322, 14.638], [5.764, 1.541, 17.621], [9.459, 6.358, 17.809], [4.055, 7.89, 23.247], [5.426, 7.999, 14.468], [5.928, 2.823, 19.13], [2.301, 10.658, 21.5], [8.612, 3.24, 14.545], [0.62, 9.383, 19.342], [4.052, 6.522, 21.774], [5.665, 8.307, 19.148], [0.329, 0.633, 15.475], [7.74, 4.008, 18.82], [7.471, 10.647, 17.442], [9.3, 8.138, 19.171], [9.853, 7.536, 15.919], [1.734, 2.567, 15.744], [2.918, 7.876, 14.211], [1.146, 6.413, 15.884], [5.847, 5.114, 12.016], [5.54, 6.85, 17.712], [2.572, 6.828, 17.798], [7.519, 1.594, 19.67], [7.418, 6.769, 19.567], [2.24, 5.653, 14.112], [7.371, 7.086, 14.263], [3.985, 9.417, 19.349], [-0.306, 4.037, 16.574], [9.292, 8.96, 14.483], [9.306, 1.384, 17.74], [3.795, 7.998, 16.157]]}, "notes_on_the_results": {"known_limit": "Where our DFT code holds a lanthanide's 4f shell in the core, it uses pslibrary's PAW files with an added f projector. That projector was set by agreement with VASP, so a repeat in VASP isn't wholly independent. "}, "run_times": ["melt and quench of 2 cells with the learned potential PET-MAD, 64 runs (164 atoms): 2,026 to 4,630 s each on 4 vCPUs (AMD EPYC, Intel Xeon).", "r²SCAN relaxation in our DFT code, 127 runs (164 atoms): 117 to 1,345 s each on 16 vCPUs (AMD EPYC, Intel Xeon).", "HSE06 single point in our DFT code, 4 runs (164 atoms): 503 to 930 s each on 16 vCPUs (AMD EPYC, Intel Xeon)."]}